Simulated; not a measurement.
{"formula": "Fe7Ge4", "space_group": "P-6m2", "property": "plasma frequency and Fermi velocity", "method": {"name": "r²SCAN", "program": "The DFT code and BoltzTraP2 26.3.1", "known_error": "In our tests on 28 metals, its plasma frequencies missed the measured ones by 13% in the median and were mostly too high, most of all in the magnets Fe and FeSn, at 1.7 and 2.6 times the measured."}, "notes": ["BoltzTraP2 interpolated the bands from 280 irreducible k-points. The sums over the Fermi surface are at 300 K, without spin–orbit coupling. The plasma frequency is Drude's, unscreened. All electrons are taken to have one mean free path λ, which isn't calculated. Correlations that make electrons heavier are left out.", "These are the figures of the magnetic order that is given, and can change much with that order.", "The remaining notes are on the crystal's structure and ground state.", "r²SCAN puts the magnetic metals Cr, Fe and Co too low in energy beside many of their compounds, so one that has been made can seem unstable, most of all where that element is among its competing phases.", "r²SCAN can give a metal moments that are too large, or that the real one lacks, and can choose the wrong order."], "caution": "The crystal's structure or ground state is in some doubt; see the notes after the results.", "structure": {"cell": {"a": 4.08, "c": 10.004}, "sites": [["Fe", "1a", 0, 0, 0], ["Fe", "2h", "1/3", "2/3", 0.1243], ["Fe", "2h", "1/3", "2/3", 0.3719], ["Fe", "2i", "2/3", "1/3", 0.2634], ["Ge", "1e", "2/3", "1/3", 0], ["Ge", "1f", "2/3", "1/3", 0.5], ["Ge", "2g", 0, 0, 0.2519]], "relaxed_in": "r²SCAN", "starting_structure": "a calculated one from the Alexandria database"}, "values": {"plasma_frequency_eV": 4.59, "rms_fermi_velocity_1e5_m_per_s": 4.83, "resistivity_times_mean_free_path_1e-16_ohm_m2": 13.4, "lowest_plasma_frequency_eV": 3.32, "highest_plasma_frequency_eV": 5.11, "resistivity_times_mean_free_path_along_best_axis_1e-16_ohm_m2": 10.9, "resistivity_times_mean_free_path_along_worst_axis_1e-16_ohm_m2": 24.4, "spin_polarisation_of_current_percent": 68}, "ground_state": {"method": "r²SCAN", "program": "dft", "energy_above_hull_meV_per_atom": 108, "magnetic_order": "ferromagnetic"}, "notes_on_the_results": {"notes": ["The plasma frequency is 5.11 eV in the ab plane and 3.32 along c, with a root mean square of 4.59.", "The resistivity times λ is 10.9 × 10⁻¹⁶ Ω m² in the ab plane and 24.4 along c, with a harmonic mean of 13.4.", "The mean plasma frequency is 4.21 eV for the majority spin and 1.82 eV for the minority spin, which add in squares. In these sums the two spins have 0.16 and 0.30 states per eV and atom, with root-mean-square velocities of 7.50 and 2.38 × 10⁵ m/s. With one relaxation time, the current's spin polarisation is 68%, in favour of the majority spin.", "The remaining notes are on the crystal's structure and ground state.", "Another structure of this formula, one from the Materials Project in space group P6_3/mmc, lies 15 meV per atom below the crystal."]}, "run_times": {"this_property": ["r²SCAN single point with band energies, 5 runs (11 atoms, 720 k-points, spin-polarised): from 22 s (bands at 57 k-points) to 57 s (bands at 320 k-points) on 16 vCPUs (AMD EPYC), summing to 3.3 min.", "BoltzTraP2, band interpolation and Boltzmann transport, 3 runs (11 atoms, 17 bands): from 18 s (57 irreducible k-points) to 20 s (120 irreducible k-points) on 4 vCPUs (AMD EPYC), summing to 56 s.", "Together these used 57 vCPU-minutes."]}}